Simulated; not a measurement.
{"formula": "Mg8Au", "space_group": "I4/mmm", "property": "orbital make-up of the electronic states", "method": {"name": "r²SCAN, with Löwdin's projections of the states", "program": "our DFT code", "known_error": "In our tests on 61 crystals, our DFT code and VASP agreed within 0.05 eV on a centre and 1 point on a share nine times in ten, but another choice of orbitals often changes a share by 10 to 60% of itself, and typically moves a centre by 0.1 eV, or by 0.3 for an early metal's d and 0.7 for a metal's p."}, "notes": ["Our DFT code projects the states on free atoms' orbitals, made orthogonal by Löwdin's method, and our own script averages over energy, so counts and shares are approximate.", "A shell's centre is the mean energy of the middle 80% of its filled states, over all its element's atoms, and its marks are the means around their 10% and 90% points. Its count includes its share of the bonds, so a formally empty shell has one too.", "Energies are from the Fermi level, and states are counted down to −12 eV. A shell may have gaps between its marks, so its centre is a mean and needn't be a level. Weight in a distant band can pull a mark far out, and the centre too.", "Densities of states are of both spins, and are converged to about 5%, except beside narrow peaks and in dips. Those at the Fermi level are averaged over about 0.1 eV, so beside a steep edge they take in its tail.", "These states are calculated without spin–orbit coupling, which would split Au 5d."], "caution": "Some of these results are doubtful; see the notes after them.", "structure": {"cell": {"a": 9.669, "c": 4.02}, "sites": [["Mg", "8h", 0.343, 0.343, 0], ["Mg", "8i", 0.3295, 0, 0], ["Au", "2a", 0, 0, 0]], "relaxed_in": "r²SCAN", "starting_structure": "a calculated one from the Alexandria database"}, "values": {"filled_shells": {"Au 5d": {"electrons_per_atom": 9.8, "centre_eV": -5.07, "lower_mark_eV": -5.5, "upper_mark_eV": -4.3}}, "states_at_the_fermi_level_per_eV_per_atom": 0.36, "mean_states_per_eV_per_atom_in_ranges_from_the_fermi_level": {"−1.5 to 0 eV": 0.34, "−0.3 to 0 eV": 0.33, "0 to 0.3 eV": 0.38, "0 to 1.5 eV": 0.39}, "shares_at_the_fermi_level_percent": {"Au 5d": 2, "the rest": 98}, "states_at_the_fermi_level_per_eV_per_atom_of_its_element": {"Au 5d": 0.052}}, "ground_state": {"method": "r²SCAN", "program": "our DFT code", "energy_above_hull_meV_per_atom": 66, "magnetic_order": "none"}, "notes_on_the_results": {"notes": ["Within 1.5 eV of the Fermi level the density of states, per eV and atom and averaged over about 0.1 eV, is highest (0.49) at +1.45 eV. Within 1.5 eV of the Fermi level it is lowest (0.32) at −0.25 eV.", "The rest of the states lies in shells that aren't named, such as most elements' outer s, or in no orbital, as between the atoms. At the Fermi level it is so large that the named shells are a poor description. Most metals' empty p shells aren't projected on, so their neighbours' counts and shares take in part of that weight."]}, "run_times": {"this_property": ["Our DFT code, r²SCAN single point with density of states (9 atoms, 10×10×10 k-mesh, 18×18×18 k-mesh for the density of states): 26 s on 16 vCPUs (AMD EPYC)."]}}